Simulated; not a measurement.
{"subject": "Segregation of N as an interstitial to the (101) twin boundary of TiSi2 (C54)", "series": ["Guests as interstitials at the (101) twin boundary of TiSi2 (C54), in which the guest changes", "N as an interstitial at the grain boundaries of TiSi2 (C54), in which the boundary changes"], "method": "Plane-wave PAW r²SCAN, at a cutoff of 510 eV, with no spin–orbit coupling, zero-point energy or entropy. The periodic cell has 168 sites and one guest for every 0.80 nm² of the boundary, 9.6 Å from its images. Its size is fixed, and its second boundary, whose atoms are held, is 14.5 Å away. The learned potential PET-MAD proposed forms at the boundary from 66 starts. r²SCAN relaxed 6 of those forms, mostly the likeliest to be lowest. The perfect crystal, in a cell of 96 sites, was searched likewise. Throughout, the perfect crystal included, the guest is an added atom. It may prefer another sort of site, which isn't compared here. A guest beside a vacancy wasn't tried, and a large one may lie lower there. Relaxations ran to 0.015 eV/Å, looser than the program's default, on 6 k-points with a Gaussian smearing of 0.25 eV. Each energy is a single point on 24 k-points, at a smearing of 0.15 eV, with a search for lower electronic states, extrapolated to no smearing. In those the program solves a few k-points and interpolates to the rest, which isn't its default, and the search's trials take a coarser mesh. The other cells' meshes are about as dense. The other methods are such single points on r²SCAN's lowest structures, scaled to their own volume of TiSi2: PBEsol (480 eV, lengths × 0.996) and RPBE (480 eV, lengths × 1.0114). Neighbours are an element's atoms up to 1.25 times as far as its nearest. A segregation energy is a form's energy less that of the guest's lowest form in the perfect crystal, so a negative one means that the boundary binds it. Whether the guest would dissolve or precipitate isn't tested.", "known_errors": "In our tests on 6 cases in conducting compounds, twice the area moved the lowest segregation energy by 0.03 eV on average (3% of the mean size, and at most 0.05 eV), and the change in the work of separation by 0.02 eV on average (2% of the mean size, and at most 0.03 eV). Harder searches on other potentials found a form over 0.05 eV lower, in the bulk or at the boundary, in 1 of 20 random cases, and on the faces in 1 of 20. The wider cells were of NiAl, RuAl and TiN, the searches were in those, ZrN and TaN, and neither had a silicide or an antisite. An added guest in a conducting compound has many forms. ", "lab_check": "Too few measurements could be compared to pass or fail our segregation energies in conducting compounds. Against the only one, a loosely measured free energy in NiAl, r²SCAN bound the guest too strongly, by 438% of the measured size.", "clean_boundary": {"method": "r²SCAN", "crystal": "C54", "disorientation_deg": 58.59, "energy_J_m2": 0.306, "excess_volume_A": -0.12, "work_of_separation_J_m2": 3.55, "roomiest_hole_radius_A": 1.76, "roomiest_hole_radius_in_the_bulk_A": 1.74, "repeat_in_coincidence_cells": 1, "found_by": "A search of 928 trials on interatomic potentials, ranked by the learned PET-MAD, varied the grains' slide, the boundary's number of atoms and its repeat, at the crystal's composition. r²SCAN relaxed the lowest candidates, and this is the lowest of those that ended soundly, or the simplest that ties with it."}, "in_the_perfect_crystal": [{"form": "interstitial", "r²SCAN": {"nearest_site_of_the_clean_cell_A": 1.45, "guest_to_neighbours_A": {"Si": [1.74, 1.74], "Ti": [1.88, 2.3, 2.3]}, "guest_Voronoi_volume_A3": 9.1, "largest_move_of_the_host_A": 0.33, "guest_Bader_charge_e": -2.22}}, {"form": "interstitial", "r²SCAN": {"nearest_site_of_the_clean_cell_A": 1.62, "guest_to_neighbours_A": {"Si": [1.81, 1.84, 1.91], "Ti": [1.89, 2.32]}, "guest_Voronoi_volume_A3": 8.6, "largest_move_of_the_host_A": 0.32, "guest_Bader_charge_e": -2.31, "above_the_lowest_eV": 0.63}}], "at_the_boundary": [{"form": "interstitial, on the plane", "such_places_per_nm2": 4.98, "r²SCAN": {"nearest_site_of_the_clean_cell_A": 1.65, "guest_to_neighbours_A": {"Si": [1.84, 1.86, 1.88], "Ti": [2.08, 2.08, 2.43]}, "guest_Voronoi_volume_A3": 8.3, "largest_move_of_the_host_A": 0.27, "guest_Bader_charge_e": -2.37, "segregation_energy_eV": -0.46}}, {"form": "interstitial, 1.2 Å from the plane", "such_places_per_nm2": 9.95, "r²SCAN": {"nearest_site_of_the_clean_cell_A": 1.35, "guest_to_neighbours_A": {"Si": [1.71, 1.72], "Ti": [1.94, 2.27, 2.29]}, "guest_Voronoi_volume_A3": 9.1, "largest_move_of_the_host_A": 0.37, "guest_Bader_charge_e": -2.27, "segregation_energy_eV": -0.01}}, {"form": "interstitial, 2.8 Å from the plane", "such_places_per_nm2": 9.95, "r²SCAN": {"nearest_site_of_the_clean_cell_A": 1.45, "guest_to_neighbours_A": {"Si": [1.73, 1.73], "Ti": [1.91, 2.27, 2.36]}, "guest_Voronoi_volume_A3": 9.3, "largest_move_of_the_host_A": 0.33, "guest_Bader_charge_e": -2.22, "segregation_energy_eV": 0.06}}, {"form": "interstitial, 0.7 Å from the plane", "such_places_per_nm2": 9.95, "r²SCAN": {"nearest_site_of_the_clean_cell_A": 1.32, "guest_to_neighbours_A": {"Si": [1.72, 1.75, 1.88], "Ti": [2.2, 2.35]}, "guest_Voronoi_volume_A3": 8.9, "largest_move_of_the_host_A": 0.43, "guest_Bader_charge_e": -2.4, "segregation_energy_eV": 0.22}}, {"form": "interstitial, 1.0 Å from the plane", "such_places_per_nm2": 9.95, "r²SCAN": {"nearest_site_of_the_clean_cell_A": 1.36, "guest_to_neighbours_A": {"Si": [1.71, 1.74], "Ti": [1.9, 2.2, 2.36]}, "guest_Voronoi_volume_A3": 8.9, "largest_move_of_the_host_A": 0.38, "guest_Bader_charge_e": -2.24, "segregation_energy_eV": 0.34}}, {"form": "interstitial, 1.0 Å from the plane", "such_places_per_nm2": 9.95, "r²SCAN": {"nearest_site_of_the_clean_cell_A": 1.54, "guest_to_neighbours_A": {"Si": [1.79, 1.82, 1.93], "Ti": [2.03, 2.1]}, "guest_Voronoi_volume_A3": 8.3, "largest_move_of_the_host_A": 0.25, "guest_Bader_charge_e": -2.38, "segregation_energy_eV": 0.5}}], "lowest_form": {"segregation_energy_eV": {"r²SCAN": -0.46, "PBEsol": -0.54, "RPBE": -0.38}, "agreement": "The methods agree on the sign. In r²SCAN, PBEsol and RPBE the boundary binds the guest. They span 0.16 eV, or 30% of the largest."}, "cohesion": {"method": "The cell is parted at the weakest cut that was found for the clean boundary (others may be as weak) by 13 Å of vacuum, with a dipole correction, and relaxed. The change in the work of separation is the guest's energy on the faces less that in its lowest form at the boundary (Rice and Wang's measure), so a positive one strengthens it and a negative one embrittles it. This is ideal brittle parting, with no plasticity, and it matters only as far as the guest gathers there. r²SCAN relaxed 4 of the potential's forms on the faces.", "lab_check": "Too few measurements could be compared to pass or fail our changes to cohesion in conducting compounds. r²SCAN had the right sign for 0 of 2 guests that mechanical tests find to strengthen NiAl's boundaries, or for 2 of 2 with the guest left where the cut finds it. No other compound was checked.", "doubts": ["Some of these results are doubtful; see the notes after them."], "with_the_guest_in_its_lowest_form_on_or_just_under_either_face": {"form": "added, 0.8 Å beyond the outermost plane of a face that ends in Si and Ti", "r²SCAN": {"guest_to_neighbours_A": {"Si": [1.73], "Ti": [1.92, 2.24]}, "largest_move_of_the_host_A": 1.03, "guest_Bader_charge_e": -1.9, "change_in_work_function_eV": 0.12, "segregation_energy_eV": -2.5}, "change_in_work_of_separation_eV_per_guest": {"r²SCAN": -2.04, "PBEsol": -1.84, "RPBE": -2.04}, "at_this_coverage": {"r²SCAN": {"J_m2": -0.41, "percent_of_the_clean_work": -11.5}}, "agreement": "The methods agree on the sign. In r²SCAN, PBEsol and RPBE it lowers the work of separation of the boundary. They span 0.20 eV, or 10% of the largest."}, "with_the_guest_left_where_that_cut_finds_it": "the same form", "notes_on_the_results": {"doubts": ["The host's moves on the faces count from a stored cell, which moves by up to 0.6 Å with no guest.", "In r²SCAN, on the faces, the cell without the guest is magnetic, which may be an artefact."]}}, "structure": {"about": "The lowest form at the boundary, relaxed in r²SCAN, in Å, from the guest outwards. The boundary is normal to z.", "cell": [[8.228, 4.885, 0.0], [-8.228, 4.885, 0.0], [0.0, 0.0, 28.94]], "atoms": "N 0.00 0.00 0.00; Si -0.51 1.76 0.00; Si -1.51 -1.08 0.00; Si 1.48 -1.16 0.00; Ti -0.02 0.05 -2.08; Ti -0.02 0.05 2.08; Ti 2.04 1.33 0.00; Si 0.73 -2.41 2.09; Si 0.73 -2.40 -2.09; Si 0.74 2.51 2.08; Si 0.74 2.51 -2.08; Si -0.61 -3.35 0.00; Si -2.80 0.05 2.05; Si -2.80 0.05 -2.05; Si 2.79 0.05 2.10; Si 2.79 0.05 -2.09; Si -3.47 1.32 0.00; Ti -2.04 -2.40 -2.06; Ti -2.04 -2.40 2.06; Ti -2.04 2.50 -1.98; Ti -2.04 2.50 1.98; Si 1.41 3.79 0.00; Ti 2.05 -3.54 0.00; Ti 4.08 -1.11 0.00; Ti -4.14 -1.11 0.00; Si -0.74 -1.22 -4.16; Si -0.74 -1.22 4.16; Si -1.35 1.24 4.13; Si -1.35 1.24 -4.13; Si 1.33 1.21 -4.17; Si 1.33 1.21 4.17; Si 3.38 -2.39 -2.08; Si 3.38 -2.39 2.08; Si 3.38 2.50 -2.08; Si 3.38 2.50 2.08; Ti 2.05 -1.23 -4.15; Ti 2.05 -1.23 4.16; Si 4.74 1.34 0.00; Ti -0.03 -4.83 -2.00; Ti -0.03 -4.83 2.00; Si -3.40 -1.23 -4.15; Si -3.40 -1.23 4.15; Si -0.74 3.68 4.12; Si -0.74 3.68 -4.12; Si -1.33 -3.66 -4.14; Si -1.33 -3.66 4.14; Si 1.33 -3.68 4.16; Si 1.34 -3.68 -4.16; Si 5.41 0.06 -2.07; Si 5.41 0.06 2.07; Si -5.45 0.05 -2.07; Si -5.45 0.06 2.07; Ti 2.06 3.66 -4.14; Ti 2.06 3.66 4.14; Ti 4.10 1.21 4.15; Ti 4.10 1.21 -4.15; Ti -4.13 1.21 -4.14; Ti -4.13 1.21 4.14; Si 0.71 -0.06 -6.23; Si 0.71 -0.06 6.23; Si 4.83 -1.24 4.15; Si 4.83 -1.24 -4.15; Ti -2.07 -0.05 -6.20; Ti -2.07 -0.06 6.20; Ti -0.01 2.39 -6.20; Ti -0.01 2.39 6.20; Ti 0.00 -2.51 -6.21; Ti 0.00 -2.51 6.21; Si 6.72 -0.80 0.00; Si 3.38 -0.07 -6.22; Si 3.38 -0.07 6.22; Si 2.78 2.38 -6.23; Si 2.77 2.38 6.23; Si -2.79 2.39 6.22; Si -2.79 2.39 -6.22; Si -2.79 -2.50 -6.22; Si -2.79 -2.50 6.22; Si 2.78 -2.51 6.23; Si 2.78 -2.51 -6.23; Si -4.84 -0.07 -6.22; Si -4.84 -0.07 6.22; Si -0.73 1.12 -8.28; Si -0.73 1.12 8.28; Si -1.34 -1.33 -8.28; Si -1.34 -1.33 8.28; Si 1.33 -1.34 -8.29; Si 1.33 -1.34 8.29; Ti 2.05 1.10 -8.31; Ti 2.05 1.10 8.31; Ti 6.16 -0.06 -6.20; Ti 6.16 -0.06 6.20; Si -3.41 1.10 -8.29; Si -3.41 1.10 8.29; Si 1.33 3.54 -8.29; Si 1.33 3.54 8.29; Si -1.34 3.56 -8.28; Si -1.34 3.56 8.28; Si -0.73 -3.77 -8.28; Si -0.73 -3.77 8.28; Ti 4.11 -1.34 -8.31; Ti 4.11 -1.34 8.31; Ti -4.12 -1.34 -8.31; Ti -4.12 -1.34 8.31; Si 4.82 1.10 -8.29; Si 4.82 1.10 8.29; Si -7.52 -0.06 -6.22; Si -7.52 -0.06 6.22; Ti -0.01 -0.17 -10.35; Ti -0.01 -0.17 10.35; Ti -6.18 1.10 -8.31; Ti -6.18 1.10 8.31; Si 0.71 2.28 -10.35; Si 0.71 2.28 10.35; Si 0.71 -2.61 -10.35; Si 0.71 -2.61 10.35; Si -2.79 -0.16 -10.35; Si -2.79 -0.16 10.35; Si 2.78 -0.19 -10.38; Si 2.78 -0.19 10.38; Ti -2.07 2.28 -10.35; Ti -2.07 2.28 10.35; Ti -2.07 -2.61 -10.35; Ti -2.07 -2.61 10.35; Si 3.37 2.25 -10.38; Si 3.37 2.25 10.38; Si 3.37 -2.63 -10.38; Si 3.37 -2.63 10.38; Ti -0.01 4.72 10.35; Ti -0.01 4.72 -10.35; Si 5.44 -0.16 -10.35; Si 5.44 -0.16 10.35; Si -5.45 -0.19 -10.38; Si -5.45 -0.19 10.38; Si -0.74 -1.44 -12.41; Si -0.74 -1.44 12.41; Si -1.33 1.00 -12.41; Si -1.33 1.00 12.41; Si 1.31 0.99 -12.44; Si 1.31 0.99 12.44; Ti 2.06 -1.45 -12.49; Ti 2.06 -1.45 12.49; Si -0.74 3.44 12.41; Si -0.74 3.44 -12.41; Si -3.38 -1.45 -12.44; Si -3.38 -1.45 12.44; Si -1.33 -3.88 -12.41; Si -1.33 -3.88 12.41; Si 1.31 -3.90 -12.44; Si 1.31 -3.90 12.44; Ti 2.06 3.43 -12.49; Ti 2.06 3.43 12.49; Ti 4.10 0.99 -12.49; Ti 4.10 0.99 12.49; Ti -4.13 0.99 -12.49; Ti -4.13 0.99 12.49; Si 4.84 -1.45 -12.43; Si 4.84 -1.45 12.44; Si 0.61 -0.28 -14.47; Ti -2.05 -0.28 -14.47; Ti -0.03 2.16 -14.47; Ti -0.03 -2.72 -14.47; Si 2.68 1.96 -14.47; Si -2.68 2.17 -14.47; Si 3.48 -0.49 -14.47; Si -2.68 -2.72 -14.47; Si 2.68 -2.93 -14.47; Si -4.75 -0.49 -14.47; Ti 6.18 -0.28 -14.47; Si -7.62 -0.28 -14.47"}, "run_times": ["relaxations with the learned potential PET-MAD, which propose the guest's sites, 3 runs (96 to 168 atoms): 178 to 788 s each on 16 vCPUs (AMD EPYC, Intel Xeon).", "r²SCAN relaxation, 19 runs (96 to 169 atoms): 71 to 706 s each on 8 vCPUs (AMD EPYC, Intel Xeon).", "r²SCAN single point, with a search for lower electronic states, in the DFT code, 3 runs (96 to 97 atoms): 318 to 489 s each on 8 vCPUs (AMD EPYC).", "PBEsol stresses of the perfect crystal, for its lattice, in the DFT code (6 atoms): 76 s on 16 vCPUs (AMD EPYC).", "PBEsol single point, with a search for lower electronic states, in the DFT code, 2 runs (96 to 97 atoms): 182 to 287 s each on 8 vCPUs (AMD EPYC).", "RPBE stresses of the perfect crystal, for its lattice, in the DFT code (6 atoms): 59 s on 16 vCPUs (AMD EPYC).", "RPBE single point, with a search for lower electronic states, in the DFT code, 2 runs (96 to 97 atoms): 148 to 249 s each on 8 vCPUs (AMD EPYC).", "r²SCAN single point, with a search for lower electronic states, in the DFT code (168 atoms): 831 s on 16 vCPUs (AMD EPYC).", "r²SCAN single point, with a search for lower electronic states, in the DFT code, 8 runs (168 to 169 atoms): 38 to 114 s each on one H200.", "PBEsol single point, with a search for lower electronic states, in the DFT code, 4 runs (168 to 169 atoms): 26 to 36 s each on one H200.", "RPBE single point, with a search for lower electronic states, in the DFT code, 4 runs (168 to 169 atoms): 26 to 36 s each on one H200.", "r²SCAN relaxation, 5 runs (168 atoms): 40 to 66 s each on one H200.", "r²SCAN relaxation, 4 runs (169 atoms): 1,143 to 3,468 s each on 16 vCPUs (AMD EPYC, Intel Xeon)."]}